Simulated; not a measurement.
{"formula": "MgIr3", "space_group": "Cmmm", "property": "optical response and colour of a metal", "method": {"name": "r²SCAN", "program": "dft", "known_error": "In our tests on 21 metals, its reflectance near 633 nm missed the measured one by 4 percentage points in the median, but by 19 to 28 in copper, TiN and AuAl₂, and in an earlier test by 38 in VN."}, "notes": ["The spectrum is that of independent particles, without local fields or spin–orbit coupling. The free electrons' damping isn't calculated, but taken as 0.1 eV. The transitions between bands are smeared by 0.1 eV, and their lifetimes, which would smooth peaks and dips, are left out.", "A reflectance is a flat surface's at normal incidence, and the colour is that of its mirror reflection in daylight. They and ε are means over polarisations. The film is free-standing and has that mean ε, and the sunlight is AM1.5G. The sphere is far smaller than the wavelength, and a value for a range is a mean over photon energy.", "The lowest plasmon is taken as the first energy at which ε₁ rises through zero with an ε₂ under 2, or under 5 if that zero is sharp. The strongest peak of energy loss can lie far higher. Over 8 eV ε₁ often grazes zero, so the plasmon can be many eV wide, and another zero could have counted. Its energy hasn't been tested against measurement."], "caution": "The crystal's structure or ground state is in some doubt; see the notes after the results.", "values": {"unscreened_plasma_energy_of_free_electrons_eV": 7.13, "least_unscreened_plasma_energy_over_polarisations_eV": 6.27, "polarisation_of_plasmon_and_onset": "along c", "lowest_plasmon_eV": 14.44, "interband_onset_eV": null, "reflectance_percent": {"450 nm": 68, "550 nm": 71, "633 nm": 74, "650 nm": 74}, "permittivity_at_633_nm": {"ε1": -21, "ε2": 25}, "interband_ε2": {"0.5 eV": 79, "0.75 eV": 76, "1 eV": 63, "1.25 eV": 44, "1.5 eV": 39, "2 eV": 23, "3 eV": 11, "5 eV": 6.9}, "plasmonic_quality_−ε1/ε2_at_633_nm": 0.82, "colour_CIELAB": {"L*": 88, "a*": 0, "b*": 3, "C*": 3}, "sunlight_absorbed_by_an_opaque_piece_percent": 25, "daylight_through_a_10_nm_film_percent": 17, "width_of_hyperbolic_range_eV": 0.0, "absorption_of_a_small_sphere_in_water_um2_per_um3": {"400 to 700 nm": 12, "700 to 1350 nm": 2.5}, "mean_interband_ε2_from_800_to_2500_nm": 59}, "structure": {"cell": {"a": 5.465, "b": 7.718, "c": 2.734}, "sites": [["Mg", "2a", 0, 0, 0], ["Ir", "2b", 0.5, 0, 0], ["Ir", "4f", 0.25, 0.25, 0.5]], "relaxed_in": "r²SCAN", "starting_structure": "a calculated one from the Alexandria database"}, "ground_state": {"method": "r²SCAN", "program": "dft", "energy_above_hull_meV_per_atom": 64, "magnetic_order": "none"}, "notes_on_the_results": {"notes": ["The free electrons' plasma energy is 7.13 eV (6.5 along a, 6.3 along b and 8.5 along c). The plasmon is given for light polarised along c, where the crystal conducts best. That polarisation's ε₁ first rises through zero at 6.40 eV, but with an ε₂ of 4.2 that is too damped to count as a plasmon. With such a loss a zero counts only if its width is under a fifth of its energy, and this one's width is 2.68 eV. The lowest zero that is sharp, or has little loss, is the plasmon at 14.44 eV.", "For light polarised along c, the ε₂ of the transitions between bands is already over 1 at 0.3 eV, the lowest energy that is looked at, so no onset is given. A clear window, in which it stays under 1 just above the plasmon, is looked for only where the plasmon lies under 5 eV.", "At 633 nm, by axis, ε is −23 + 27i along a, −12 + 23i along b and −27 + 25i along c. Depending on the polarisation, it reflects 76% along a, 67% along b and 79% along c, a contrast of 12 points.", "The absorption of a small sphere of it in water has no strong, clear peak between 0.5 and 5 eV, but rises to 78 μm² per μm³ by 5 eV. The sphere's plasmon needs ε₁ near −3.5 and a small ε₂.", "From 6.78 eV to 8 eV, the highest that is looked at, ε₁ is negative for one polarisation and positive for another, and that is the widest of several such stretches. But to count as hyperbolic it has to be larger in size than ε₂ in both, and no such range is 0.05 eV wide. Within that stretch it comes nearest at 7.56 eV, where ε is −0.48 + 4.9i along a, 0.36 + 5.7i along b and 0.36 + 5.0i along c.", "The remaining notes are on the crystal's structure and ground state.", "The crystal lies 64 meV per atom above another structure of this formula, one built by analogy with a form of MgRh₃, in space group Imm2."]}, "run_times": {"this_property": ["r²SCAN single point with independent-particle optics (4 atoms, 1,024 k-points, 67 bands, k·p interpolation between the k-points): 35 s on 4 vCPUs (AMD EPYC)."]}}